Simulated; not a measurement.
{"formula": "Hf3Pd2Cu2As4", "space_group": "Pm", "property": "Bader charges", "method": {"name": "r²SCAN, with Bader's analysis of the density", "program": "our DFT code", "known_error": "In our tests on over 100 crystals, our DFT code's and VASP's mean charges of an element differed by 0.01 e in the median, and by about 0.3 e at most, in perchlorates, where our DFT code's match a calculation with all the electrons."}, "notes": ["Sites are numbered by element in the order of the structure's list, and are given only where an element's atoms differ by 0.05 e or more.", "A Bader charge is not an oxidation state: in a salt it's usually smaller, and in an alloy it also counts how the atoms share the space.", "Our own script averages the atoms' charges, and gives any maximum of the density on a bond between two like atoms of a non-metal or metalloid to those atoms.", "Electrons between the atoms, as in an electride, count as an atom's unless the density has a maximum there.", "The values leave out spin–orbit coupling."], "values": {"mean_charges_e": {"Hf": 1.66, "Pd": -0.52, "Cu": 0.02, "As": -0.99}, "charges_of_unlike_sites_e": {"Hf1": 1.65, "Hf2": 1.61, "Hf3": 1.71, "Pd1": -0.47, "Pd2": -0.58, "Cu1": 0.07, "Cu2": -0.02, "As1": -0.85, "As2": -0.83, "As3": -1.05, "As4": -1.23}, "mean_basin_volumes_Å3": {"Hf": 14.1, "Pd": 18.4, "Cu": 13.1, "As": 21.6}}, "structure": {"cell": {"a": 6.502, "b": 3.859, "c": 7.641, "beta": 91.14}, "sites": [["Hf", "1a", 0, 0, 0], ["Hf", "1a", 0.4988, 0, 0.1363], ["Hf", "1b", 0.5813, 0.5, 0.4879], ["Pd", "1a", 0.8912, 0, 0.3858], ["Pd", "1b", 0.1945, 0.5, 0.2542], ["Cu", "1a", 0.4112, 0, 0.7507], ["Cu", "1b", 0.6557, 0.5, 0.8613], ["As", "1a", 0.287, 0, 0.4542], ["As", "1a", 0.7955, 0, 0.6997], ["As", "1b", 0.2841, 0.5, 0.9219], ["As", "1b", 0.7908, 0.5, 0.17]], "relaxed_in": "r²SCAN", "starting_structure": "a calculated one from the Open Quantum Materials Database"}, "ground_state": {"method": "r²SCAN", "program": "our DFT code", "energy_above_hull_meV_per_atom": 73, "magnetic_order": "none"}, "run_times": {"this_property": ["Our DFT code, r²SCAN single point with Bader charges (11 atoms, 448 k-points): 61 s on 16 vCPUs (Intel Xeon)."]}}